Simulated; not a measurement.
{"formula": "Sr3Al3N5", "space_group": "P-1", "property": "band gap under pressure", "method": {"name": "r²SCAN, from cells of slightly less and more volume with the shape and atoms relaxed, at 0 K", "program": "dft", "known_error": "In our tests of r²SCAN on nine mostly stiff crystals without moments, the gap's dE/d ln V was on average 1.0 eV from the measured one and its dE/dP 7 meV per GPa, though a soft crystal's error per GPa can be many times that."}, "notes": ["The remaining notes are on the crystal's structure and ground state.", "The gap in r²SCAN is typically 20 to 30% too narrow, by our tests."], "structure": {"cell": {"a": 5.729, "b": 7.249, "c": 8.57, "alpha": 108.91, "beta": 102.72, "gamma": 96.12}, "sites": [["Sr", "2i", 0.1638, 0.1556, 0.2083], ["Sr", "2i", 0.1693, 0.3582, 0.8787], ["Sr", "2i", 0.3115, 0.9229, 0.6085], ["Al", "2i", 0.2006, 0.4615, 0.5758], ["Al", "2i", 0.3891, 0.6144, 0.2912], ["Al", "2i", 0.4104, 0.8178, 0.9735], ["N", "2i", 0.1236, 0.5516, 0.387], ["N", "2i", 0.2706, 0.0194, 0.9111], ["N", "2i", 0.2815, 0.7197, 0.1213], ["N", "2i", 0.3249, 0.225, 0.5317], ["N", "2i", 0.4487, 0.6081, 0.7818]], "relaxed_in": "r²SCAN", "starting_structure": "a calculated one from the Materials Project"}, "values": {"gap_slope_with_pressure_meV_per_GPa": 47.4, "gap_slope_with_log_volume_eV": -5.31, "least_direct_gap_slope_with_log_volume_eV": -5.73, "hydrostatic_bulk_modulus_GPa": 112}, "ground_state": {"method": "r²SCAN", "program": "dft", "energy_above_hull_meV_per_atom": 0, "band_gap_eV": 2.7, "magnetic_order": "none"}, "notes_on_the_results": {"notes": ["With 2% less and more volume (steps of 0.02 in ln V), and the shape and atoms relaxed, the pressure changes by +2.33 and −2.15 GPa, which is a bulk modulus of 112 GPa. Each 1% of volume changes a by 0.33%, b by 0.30% and c by 0.33%, and the angles too.", "The r²SCAN gap changes by +106 meV when squeezed and by −106 meV when stretched, so dE/d ln V is −5.31 eV and dE/dP is 47.4 meV per GPa.", "The least direct gap changes by +112 meV when squeezed and by −117 meV when stretched, so its dE/d ln V is −5.73 eV and its dE/dP is 51.1 meV per GPa."]}, "run_times": {"this_property": ["r²SCAN relaxation in a fixed cell, 9 runs (22 atoms, 140 k-points): from 28 s (3 steps) to 50 s (5 steps) on 16 vCPUs (AMD EPYC), summing to 5.8 min.", "r²SCAN single point with band energies, 3 runs (22 atoms, 36 k-points): from 10 s (bands at 70 k-points) to 12 s (bands at 78 k-points) on 16 vCPUs (AMD EPYC), summing to 33 s.", "Together these used 1.7 vCPU-hours."]}}